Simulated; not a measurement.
{"formula": "La4Sb2AsS", "space_group": "P2/m", "property": "orbital make-up of the electronic states", "method": {"name": "r²SCAN+rVV10, with Löwdin's projections of the states", "program": "our DFT code", "known_error": "In our tests on 61 crystals, our DFT code and VASP agreed within 0.05 eV on a centre and 1 point on a share nine times in ten, but another choice of orbitals often changes a share by 10 to 60% of itself, and typically moves a centre by 0.1 eV, or by 0.3 for an early metal's d and 0.7 for a metal's p."}, "notes": ["Our DFT code projects the states on free atoms' orbitals, made orthogonal by Löwdin's method, and our own script averages over energy, so counts and shares are approximate.", "A shell's centre is the mean energy of the middle 80% of its filled states, over all its element's atoms, and its marks are the means around their 10% and 90% points. Its count includes its share of the bonds, so a formally empty shell has one too.", "Energies are from the Fermi level, and states are counted down to −12 eV, or −17 for La 5d, Sb 5s, Sb 5p, As 4s, As 4p and S 3p. A shell may have gaps between its marks, so its centre is a mean and needn't be a level. Weight in a distant band can pull a mark far out, and the centre too.", "Densities of states are of both spins, and are converged to about 5%, except beside narrow peaks and in dips. Those at the Fermi level are averaged over about 0.1 eV, so beside a steep edge they take in its tail.", "The rest of the states lies in shells that aren't named, such as most elements' outer s, or in no orbital, as between the atoms. Most metals' empty p shells aren't projected on, so their neighbours' counts and shares take in part of that weight.", "The d shell of La is wide enough to take in part of the neighbours' states, so its weight in the filled states and at the Fermi level can be too high.", "The f shell of La is empty in the free atom, so its count is mixed in from other states, and its weight in the filled states and at the Fermi level depends much on the projection.", "These states are calculated without spin–orbit coupling, which would split Sb 5p."], "values": {"filled_shells": {"La 5d": {"electrons_per_atom": 2.0, "centre_eV": null, "lower_mark_eV": null, "upper_mark_eV": -0.9}, "La 4f": {"electrons_per_atom": 0.2, "centre_eV": -1.97, "lower_mark_eV": -4.8, "upper_mark_eV": -0.5}, "Sb 5s": {"electrons_per_atom": 1.5, "centre_eV": -8.97, "lower_mark_eV": -9.2, "upper_mark_eV": -8.7}, "Sb 5p": {"electrons_per_atom": 3.7, "centre_eV": -2.14, "lower_mark_eV": -3.1, "upper_mark_eV": -1.4}, "As 4s": {"electrons_per_atom": 1.5, "centre_eV": -10.47, "lower_mark_eV": -10.6, "upper_mark_eV": -10.1}, "As 4p": {"electrons_per_atom": 3.8, "centre_eV": -2.51, "lower_mark_eV": -3.2, "upper_mark_eV": -1.6}, "S 3p": {"electrons_per_atom": 4.6, "centre_eV": -4.31, "lower_mark_eV": -4.6, "upper_mark_eV": -3.4}}, "states_at_the_fermi_level_per_eV_per_atom": 0.29, "mean_states_per_eV_per_atom_in_ranges_from_the_fermi_level": {"−1.5 to 0 eV": 0.24, "−0.3 to 0 eV": 0.24, "0 to 0.3 eV": 0.42, "0 to 1.5 eV": 0.73}, "shares_at_the_fermi_level_percent": {"La 5d": 73, "La 4f": 11, "Sb 5p": 7, "As 4p": 3, "S 3p": 2, "the rest": 4}, "states_at_the_fermi_level_per_eV_per_atom_of_its_element": {"La 5d": 0.42, "La 4f": 0.065, "Sb 5s": 0.001, "Sb 5p": 0.084, "As 4s": 0.002, "As 4p": 0.067, "S 3p": 0.037}}, "structure": {"cell": {"a": 7.677, "b": 4.444, "c": 7.7, "beta": 109.4}, "sites": [["La", "2m", 0.245, 0, 0.7344], ["La", "2n", 0.2548, 0.5, 0.2654], ["Sb", "1a", 0, 0, 0], ["Sb", "1e", 0.5, 0.5, 0], ["As", "1f", 0, 0.5, 0.5], ["S", "1g", 0.5, 0, 0.5]], "relaxed_in": "r²SCAN+rVV10", "starting_structure": "a calculated one from the Alexandria database"}, "ground_state": {"method": "r²SCAN+rVV10", "program": "our DFT code", "energy_above_hull_meV_per_atom": 27, "magnetic_order": "none"}, "notes_on_the_results": {"notes": ["Part of La 5d lies far down, among the s bands, which pull its lower mark down to −7.9 eV, and can pull its centre too, which comes out at −2.82 eV, so neither is given as a value.", "Within 1.5 eV of the Fermi level the density of states, per eV and atom and averaged over about 0.1 eV, is highest (1.54) at the upper end of that range. Within 1.5 eV of the Fermi level it is lowest (0.042) at −0.80 eV."]}, "run_times": {"this_property": ["Our DFT code, r²SCAN+rVV10 single point with density of states (8 atoms, 200 k-points, 1,215-point k-mesh for the density of states): 42 s on 16 vCPUs (AMD EPYC)."]}}